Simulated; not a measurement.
{"formula": "Na3SbO3", "space_group": "I-43m", "property": "point defect", "of": {"defect": "Mg on Na's site"}, "method": {"name": "r²SCAN supercell at one k-point, searched from several starting structures in PBEsol, corrected for its size, and set against HSE06's band edges", "program": "VASP 6.6.1, with our DFT code for the band edges and the permittivity, and pydefect 0.10.1 for the correction"}, "notes": ["Charges from +1 to −1 were calculated, in a supercell of 56 atoms whose images lie 9.5 Å apart. There, at one mean-value k-point, away from Γ, VASP relaxed eleven defect structures with PBEsol, and then, with r²SCAN, the best at each charge that the defect held. A relaxation stops, often at its first step in the second functional, once it is predicted to gain under 4 meV more in the first or 8 meV in the second, and that gain is counted. One that runs out of steps may have up to 50 meV left. The size correction (after Kumagai and Oba) uses a static permittivity of 6.5.", "The remaining notes are on the crystal's structure and ground state.", "The gap in r²SCAN is typically 20 to 30% too narrow, by our tests."], "caution": "Some of these results are doubtful; see the notes after them.", "structure": {"cell": {"a": 9.465}, "sites": [["Na", "24g", 0.1216, 0.1216, 0.3972], ["Sb", "8c", 0.3547, 0.3547, 0.3547], ["O", "24g", 0.1304, 0.1304, 0.6486]], "relaxed_in": "r²SCAN", "starting_structure": "a calculated one from the Materials Project"}, "values": {"host_band_gap_eV": 4.08, "stable_charges": [1, 0], "further_charges_may_be_stable": true, "transition_levels": [{"charges": "+1/0", "above_valence_band_eV": null, "below_conduction_band_eV": null}], "formation_energy_with_fermi_level_at_valence_band_top_eV": {"+1": -0.89, "0": null}, "formation_energy_with_fermi_level_in_mid_gap_eV": 1.16, "growth_for_these_energies": {"favours_the_defect": "most", "chemical_potentials_from_elements_at_0_K_eV": {"Mg": -2.76, "Na": -0.72}, "in_equilibrium_with": ["solid NaSb from the Materials Project", "solid Na₃Mg₂SbO₆ from OQMD"]}, "unpaired_electrons": {"+1": 0, "0": 1}}, "ground_state": {"method": "r²SCAN", "program": "our DFT code", "energy_above_hull_meV_per_atom": 0, "magnetic_order": "none"}, "notes_on_the_results": {"notes": ["Aligned by the mean electrostatic potential, HSE06's valence-band top lies 0.44 eV below r²SCAN's, and its conduction-band bottom 0.24 eV above r²SCAN's, whose gap is 3.40 eV with the supercell's settings. These values leave out spin–orbit coupling, which narrows the ground state's gap by 0.05 eV. Unless it is said below, a deep level stays put while those edges move, so its depth changes by that edge's shift.", "It isn't known whether the defect can turn negative.", "At a charge of +1, it has 5 O at 2.09 to 2.16 Å, where Na had 5 O at 2.38 to 2.43 Å. At a charge of 0 the defect has the localised electron. 32% of its orbital is on one Sb, with 33% in all on three O nearby. The Sb's 3 bonds to O, of 1.97 Å, lengthen by between 0.02 and 0.13 Å.", "The following capture's numbers are only for information, and aren't settled, since the energy of one of its two charges isn't. At a charge of 0 the defect can capture a hole from the valence-band top, which frees 2.79 eV. The atoms then move, by 2.5 amu^½ Å in mass-weighted distance, and give 0.75 eV to phonons, so the emission peaks at 2.04 eV. Of that relaxation, 0.27 eV is the correction for the cell's size, mostly for the ions' polarisation beyond it. The motion and its forces are only those within the cell. By the forces that set off that motion, the phonons' mean energy is 51 meV, and so the Huang–Rhys factor is 15. That makes the band 0.46 eV wide at half its height in the cold, and 0.53 eV at 300 K. The two states' parabolas cross 1.4 eV up, which is the classical barrier to capture without light. Any error in HSE06's gap passes into these energies.", "At a charge of −1 the extra electrons spread widely from each of the search's usual starting structures that settled in PBEsol, whose conduction band lies too low. So four distorted starting structures were relaxed again at a k-point where that band lies 0.09 eV higher. The lowest structure that kept those electrons localised gave no such state back at the usual k-point, with its atoms held. A DX centre isn't ruled out.", "At a charge of 0 the electron is loosely trapped. In our tests such ones came out up to 1.1 eV deeper than in HSE06, so that charge's energy and levels aren't settled.", "These numbers aren't settled, and are only for information. With the Fermi level at the valence-band top, the formation energy came out at 1.90 eV at a charge of 0. A localised carrier's energy is from an orbital of the distorted cell without it, and moves with its band edge from r²SCAN to HSE06. Counted from the valence-band top, the runs put the level (+1/0) at 2.79 eV.", "O₂ is taken as no richer than at 1000 K and 1 bar, and all else is at 0 K. With the Fermi level less than 0.89 eV above the valence-band top its energy is below zero, so it would form until it had pushed the Fermi level back.", "Only the nearest neighbours are listed, so longer bonds may be left out. HSE06 often makes so wide a gap too narrow, by a few tenths of an eV or, in the widest, by over 2 eV, so levels may lie further from one edge or both than is given, and one just inside the true gap may be missed. The edges' error also passes into the formation energies of charged states, and of those with a shallow or localised carrier."], "on_the_method": {"known_error": "Twenty donors' levels were 0.15 eV from measured ones on average, but the seven deeper than 0.1 eV were 0.4 off and the worst 1.4; formation energies were 0.5 eV off for Schottky and Frenkel pairs, nearly all in halides, and a like calculation of neutral oxygen vacancies was 0.8 eV off."}}, "run_times": {"this_property": ["Our DFT code, HSE06 single point with band energies (28 atoms, 3×3×3 k-mesh, bands at 2 k-points): 69 s on 16 vCPUs (AMD EPYC).", "Our DFT code, r²SCAN single point with band energies (28 atoms, 4×4×4 k-mesh, bands at 4 k-points): 17 s on 4 vCPUs (AMD EPYC).", "Our DFT code, r²SCAN DFPT Γ-point phonons, permittivity and Born charges with their ground state (28 atoms, 3×3×3 k-mesh, further k-points of its own for the field's response): 50 s on 16 vCPUs (AMD EPYC).", "pydefect, finite-size charge corrections, 18 runs: 2 to 4 s each on 4 vCPUs (AMD EPYC), summing to 48 s.", "Its runs, timed or not, include those on the perfect crystal, and any on an element, but not those behind its hull of competing phases."]}}